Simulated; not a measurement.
{"formula": "CaAu2GeSe4", "space_group": "I222", "property": "effective masses", "method": {"name": "r²SCAN+rVV10 without spin–orbit coupling or phonons, as the bare bands' conductivity masses, averaged over each edge's carriers at 300 K", "program": "The DFT code and BoltzTraP2 26.3.1", "known_error": "In our tests against HSE06 with spin–orbit coupling, r²SCAN's mean masses were 8% off for the electrons of 12 semiconductors and 13% off for the holes of nine, which were mostly too light."}, "notes": ["The layers lie in the ab plane.", "A carrier's mass is the harmonic mean over directions.", "The distance to the next band is the least at one k-point, among the states within 0.1 eV of the edge.", "Spin–orbit coupling on its heavy atoms can change the masses markedly.", "Coordinates of k are in the reciprocal axes of the conventional cell.", "The remaining notes are on the crystal's structure and ground state.", "The gap in r²SCAN+rVV10 is typically 20 to 30% too narrow, by our tests."], "caution": "Some of these results are doubtful; see the notes after them.", "values": {"electron_mass_mₑ": 0.44, "electron_masses_by_direction_mₑ": {"along b": 0.35, "along a": 0.43, "along c": 0.6}, "electron_mass_within_layers_mₑ": 0.39, "electron_density_of_states_mass_mₑ": 0.67, "effective_density_of_conduction_states_at_300_K_per_cm3": 1.4e+19, "conduction_bottom_at": "zone-boundary point k = (0, 0, 1)", "distance_to_the_next_conduction_band_eV": 1.25, "hole_mass_mₑ": 0.61, "hole_masses_by_direction_mₑ": {"along b": 0.4, "along c": 0.51, "along a": 2.2}, "hole_mass_within_layers_mₑ": 0.68, "hole_density_of_states_mass_mₑ": 0.81, "effective_density_of_valence_states_at_300_K_per_cm3": 1.8e+19, "valence_top_at": "zone-boundary point k = (0, 0, 1)", "distance_to_the_next_valence_band_eV": 0.59}, "structure": {"cell": {"a": 6.584, "b": 7.136, "c": 8.773}, "sites": [["Ca", "2a", 0, 0, 0], ["Au", "4h", 0.5, 0.2866, 0], ["Ge", "2d", 0, 0.5, 0], ["Se", "8k", 0.2004, 0.3049, 0.1622]], "relaxed_in": "r²SCAN+rVV10", "starting_structure": "a calculated one from the Alexandria database"}, "ground_state": {"method": "r²SCAN+rVV10", "program": "dft", "energy_above_hull_meV_per_atom": 68, "magnetic_order": "none"}, "notes_on_the_results": {"notes": ["HSE06 puts the conduction bottom at Γ, so the electrons' masses may differ from these."]}, "run_times": {"this_property": ["r²SCAN+rVV10 single point with band energies, 2 runs (8 atoms, 48 k-points): 17 s (bands at 48 k-points) and 18 s (bands at 54 k-points) on 4 vCPUs (AMD EPYC).", "r²SCAN+rVV10 single point with band energies, 4 runs (8 atoms, 48 k-points): from 15 s (bands at 139 k-points) to 30 s (bands at 320 k-points) on 16 vCPUs (AMD EPYC), summing to 94 s.", "BoltzTraP2, band interpolation and Boltzmann transport (8 atoms, 2 bands, 398 irreducible k-points): 22 s on 4 vCPUs (AMD EPYC).", "Together these used 29 vCPU-minutes."]}}